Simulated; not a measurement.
{"formula": "PdS", "space_group": "P4_2/m", "property": "relaxed structure and ground state", "method": {"name": "RPBE", "program": "dft", "in_general": "The crystal is relaxed with density functional theory in a plane-wave PAW code, using RPBE, a GGA functional, with spin. DFT starts from a learned potential's guess (PET-MAD or PET-OMat) where that lies near the starting structure, and from the starting structure too where the guess goes far. A few collinear magnetic orders are tried wherever a moment survives, and the relaxation keeps the starting symmetry unless such an order lowers it. All this is at 0 K, for perfectly ordered crystals, without zero-point energy, spin–orbit coupling, a Hubbard U or long-range dispersion forces."}, "structure": {"cell": {"a": 6.577, "c": 6.724}, "sites": [["Pd", "2c", 0, 0.5, 0], ["Pd", "2e", 0, 0, 0.25], ["Pd", "4j", 0.468, 0.2566, 0], ["S", "8k", 0.1925, 0.3081, 0.2274]], "relaxed_in": "RPBE", "starting_structure": "a measured one from the Crystallography Open Database", "before_relaxation": {"space_group": "P4_2/m", "cell": {"a": 6.429, "c": 6.611}, "sites": [["Pd", "2c", 0, 0.5, 0], ["Pd", "2e", 0, 0, 0.25], ["Pd", "4j", 0.4678, 0.2571, 0], ["S", "8k", 0.1936, 0.3075, 0.229]]}}, "values": {"volume_Å3_per_atom": 18.18, "density_g_per_cm3": 6.32, "formation_energy_eV_per_atom": -0.302, "band_gap_eV": 0.0, "magnetic_order": "none"}, "measured": ["Measured at an unlisted temperature: a = 6.429 Å and c = 6.611 Å (Brese et al., Acta Crystallographica C, 1985; COD 9013399). The relaxed volume is 6.5% larger. In the measured cell, the relaxed fractional coordinates put every atom within 0.02 Å of its measured place."], "notes_on_the_results": {"notes": ["Relaxed PdS: space group P4_2/m, 16 atoms in the primitive cell, 18.18 Å³ per atom, 6.32 g/cm³", "Neighbours: Pd1 has 4 S at 2.35 Å [PdS₄ square, angles 81 to 99°]. Pd2 has 4 S at 2.39 Å [PdS₄ square]. Pd3 has 4 S (2 at 2.39 and 2 at 2.40 Å) [PdS₄ square, angles 79 to 100°]. S has 4 Pd (1 at 2.35, 2 at 2.39 and 1 at 2.40 Å). The shortest Pd–Pd distance is 3.23 Å.", "Formation energy: −0.302 eV per atom, from fcc Pd (space group Fm-3m, ferromagnetic in RPBE, unlike the real metal) and orthorhombic S₈ (space group Fddd).", "Magnetism: no moments. No lower state came from starting with parallel spins.", "Band gap (RPBE): none, or under 0.05 eV, as the valence and conduction bands touch or nearly do. They are at most 0.02 eV apart, and the search goes no further. The density of states at the Fermi level, averaged over about 0.1 eV, is 0.03 per eV per atom."]}, "run_times": {"this_calculation": ["RPBE single point, 5 runs (16 atoms): from 7 s (108 k-points, light settings) to 17 s (320 k-points) on 4 vCPUs (AMD EPYC), summing to 55 s.", "RPBE relaxation (16 atoms, 128 k-points, 5 steps): 6 s on 16 vCPUs (AMD EPYC).", "RPBE single point with band energies, 2 runs (16 atoms, 144 k-points): 14 s (bands at 125 k-points) and 22 s (bands at 364 k-points) on 16 vCPUs (Intel Xeon).", "RPBE single point with band energies (16 atoms, 144 k-points, bands at 6 k-points): 9 s on 4 vCPUs (AMD EPYC).", "Together these used 15 vCPU-minutes."]}}